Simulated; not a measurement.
{"formula": "MgRu2O8", "space_group": "P1", "property": "shifts of the vibrations at Γ with pressure", "method": {"name": "harmonic modes at Γ, from force constants by displacements in r²SCAN+rVV10, in cells with 1% less and more volume, with the shape and atoms relaxed, in the same magnetic order", "program": "The DFT code, with our own scripts for the modes and their slopes", "known_error": "We haven't tested a magnet's slopes against measurement, but in 14 insulators without moments, half of 62 measured slopes, all under 10 cm⁻¹ per GPa, were met within 0.4."}, "notes": ["A Grüneisen parameter is −d ln ν/d ln V, and a slope is that times the frequency over the bulk modulus, both at zero pressure and 0 K.", "In our tests, two codes' Grüneisen parameters differed by up to 0.15 for lines above 170 cm⁻¹, and mostly by up to 0.4 for those from 90 to 150, and none under 90 was compared. For a line near 90 cm⁻¹ that pressure softens fast, they were −5.9 and −4.4.", "Polar modes are taken at their transverse frequencies.", "The remaining notes are on the crystal's structure and ground state.", "Without a U, the gap in r²SCAN+rVV10 of a compound with moments on an open d shell can be several times too narrow.", "r²SCAN+rVV10 can choose the wrong magnetic order, or give one to a crystal that really has none."], "caution": "Some of these results are doubtful; see the notes after them.", "structure": {"cell": {"a": 5.471, "b": 5.574, "c": 6.873, "alpha": 70.9, "beta": 72.42, "gamma": 67.31}, "sites": [["Mg", "1a", 0, 0, 0], ["Ru", "1a", 0.3112, 0.2655, 0.4913], ["Ru", "1a", 0.6865, 0.6615, 0.0789], ["O", "1a", 0.0498, 0.2632, 0.7068], ["O", "1a", 0.2395, 0.1875, 0.3024], ["O", "1a", 0.3554, 0.5736, 0.4053], ["O", "1a", 0.3842, 0.8596, -0.0062], ["O", "1a", 0.5913, 1.0347, 0.5695], ["O", "1a", 0.7882, 0.7722, 0.2443], ["O", "1a", 0.773, 0.314, 0.1177], ["O", "1a", 0.9264, 0.7649, 0.8604]], "relaxed_in": "r²SCAN+rVV10", "starting_structure": "a calculated one from the Materials Project"}, "values": {"highest_mode_slope_cm-1_per_GPa": -1.8, "highest_mode_gruneisen_parameter": -0.02, "least_gruneisen_parameter_of_modes_from_50_cm-1": -0.38, "modes": [{"frequency_cm-1": 56, "symmetry": "A", "allowed_in": "Raman and infrared", "gruneisen_parameter": 1.4, "slope_cm-1_per_GPa": 6.2, "kinetic_energy_and_motion": "O 53%, Ru 37%"}, {"frequency_cm-1": 73, "symmetry": "A", "allowed_in": "Raman and infrared", "gruneisen_parameter": 0.8, "slope_cm-1_per_GPa": 4.9, "kinetic_energy_and_motion": "O 73%, Ru 26%; turns RuO₄ groups"}, {"frequency_cm-1": 80, "symmetry": "A", "allowed_in": "Raman and infrared", "gruneisen_parameter": 1.7, "slope_cm-1_per_GPa": 11.0, "kinetic_energy_and_motion": "O 55%, Ru 43%; shifts RuO₄ groups"}, {"frequency_cm-1": 101, "symmetry": "A", "allowed_in": "Raman and infrared", "gruneisen_parameter": -0.1, "slope_cm-1_per_GPa": -0.6, "kinetic_energy_and_motion": "O 83%, Ru 15%; turns RuO₄ groups"}, {"frequency_cm-1": 105, "symmetry": "A", "allowed_in": "Raman and infrared", "gruneisen_parameter": 2.5, "slope_cm-1_per_GPa": 21.9, "kinetic_energy_and_motion": "O 59%, Ru 40%; shifts RuO₄ groups"}, {"frequency_cm-1": 127, "symmetry": "A", "allowed_in": "Raman and infrared", "gruneisen_parameter": 2.1, "slope_cm-1_per_GPa": 21.5, "kinetic_energy_and_motion": "O 76%, Ru 23%; turns RuO₄ groups"}, {"frequency_cm-1": 130, "symmetry": "A", "allowed_in": "Raman and infrared", "gruneisen_parameter": 0.9, "slope_cm-1_per_GPa": 9.9, "kinetic_energy_and_motion": "O 74%, Mg 15%; turns RuO₄ groups"}, {"frequency_cm-1": 165, "symmetry": "A", "allowed_in": "Raman and infrared", "gruneisen_parameter": 1.2, "slope_cm-1_per_GPa": 16.0, "kinetic_energy_and_motion": "O 95%; turns RuO₄ groups"}, {"frequency_cm-1": 203, "symmetry": "A", "allowed_in": "Raman and infrared", "gruneisen_parameter": 0.29, "slope_cm-1_per_GPa": 4.7, "kinetic_energy_and_motion": "O 75%, Mg 23%"}, {"frequency_cm-1": 225, "symmetry": "A", "allowed_in": "Raman and infrared", "gruneisen_parameter": -0.38, "slope_cm-1_per_GPa": -7.0, "kinetic_energy_and_motion": "O 73%, Mg 20%; bends RuO₄ groups"}, {"frequency_cm-1": 243, "symmetry": "A", "allowed_in": "Raman and infrared", "gruneisen_parameter": -0.02, "slope_cm-1_per_GPa": -0.3, "kinetic_energy_and_motion": "O 72%, Ru 16%; bends RuO₄ groups"}, {"frequency_cm-1": 268, "symmetry": "A", "allowed_in": "Raman and infrared", "gruneisen_parameter": 0.04, "slope_cm-1_per_GPa": 0.9, "kinetic_energy_and_motion": "O 89%; bends RuO₄ groups"}, {"frequency_cm-1": 299, "symmetry": "A", "allowed_in": "Raman and infrared", "gruneisen_parameter": 0.09, "slope_cm-1_per_GPa": 2.3, "kinetic_energy_and_motion": "O 80%; bends RuO₄ groups"}, {"frequency_cm-1": 305, "symmetry": "A", "allowed_in": "Raman and infrared", "gruneisen_parameter": -0.02, "slope_cm-1_per_GPa": -0.6, "kinetic_energy_and_motion": "O 70%, Mg 21%; bends RuO₄ groups"}, {"frequency_cm-1": 316, "symmetry": "A", "allowed_in": "Raman and infrared", "gruneisen_parameter": 0.12, "slope_cm-1_per_GPa": 3.1, "kinetic_energy_and_motion": "O 88%; bends RuO₄ groups"}, {"frequency_cm-1": 320, "symmetry": "A", "allowed_in": "Raman and infrared", "gruneisen_parameter": 0.05, "slope_cm-1_per_GPa": 1.2, "kinetic_energy_and_motion": "O 92%; bends RuO₄ groups"}, {"frequency_cm-1": 327, "symmetry": "A", "allowed_in": "Raman and infrared", "gruneisen_parameter": 0.02, "slope_cm-1_per_GPa": 0.6, "kinetic_energy_and_motion": "O 81%; bends RuO₄ groups"}, {"frequency_cm-1": 346, "symmetry": "A", "allowed_in": "Raman and infrared", "gruneisen_parameter": 0.03, "slope_cm-1_per_GPa": 0.8, "kinetic_energy_and_motion": "O 78%, Ru 19%; bends RuO₄ groups"}, {"frequency_cm-1": 371, "symmetry": "A", "allowed_in": "Raman and infrared", "gruneisen_parameter": 0.02, "slope_cm-1_per_GPa": 0.7, "kinetic_energy_and_motion": "O 73%, Mg 20%; bends RuO₄ groups"}, {"frequency_cm-1": 379, "symmetry": "A", "allowed_in": "Raman and infrared", "gruneisen_parameter": 0.12, "slope_cm-1_per_GPa": 3.8, "kinetic_energy_and_motion": "Mg 47%, O 39%"}, {"frequency_cm-1": 431, "symmetry": "A", "allowed_in": "Raman and infrared", "gruneisen_parameter": 0.79, "slope_cm-1_per_GPa": 27.9, "kinetic_energy_and_motion": "Mg 57%, O 32%; stretches Mg–O"}, {"frequency_cm-1": 433, "symmetry": "A", "allowed_in": "Raman and infrared", "gruneisen_parameter": -0.18, "slope_cm-1_per_GPa": -6.2, "kinetic_energy_and_motion": "O 84%; bends RuO₄ groups"}, {"frequency_cm-1": 768, "symmetry": "A", "allowed_in": "Raman and infrared", "gruneisen_parameter": 0.11, "slope_cm-1_per_GPa": 7.0, "kinetic_energy_and_motion": "O 88%; stretches Ru–O"}, {"frequency_cm-1": 806, "symmetry": "A", "allowed_in": "Raman and infrared", "gruneisen_parameter": -0.02, "slope_cm-1_per_GPa": -1.5, "kinetic_energy_and_motion": "O 95%; stretches Ru–O"}, {"frequency_cm-1": 833, "symmetry": "A", "allowed_in": "Raman and infrared", "gruneisen_parameter": -0.01, "slope_cm-1_per_GPa": -0.5, "kinetic_energy_and_motion": "O 84%, Ru 16%; stretches Ru–O antisymmetrically"}, {"frequency_cm-1": 854, "symmetry": "A", "allowed_in": "Raman and infrared", "gruneisen_parameter": 0.09, "slope_cm-1_per_GPa": 6.0, "kinetic_energy_and_motion": "O 86%; stretches Ru–O antisymmetrically"}, {"frequency_cm-1": 896, "symmetry": "A", "allowed_in": "Raman and infrared", "gruneisen_parameter": -0.03, "slope_cm-1_per_GPa": -2.0, "kinetic_energy_and_motion": "O 87%; stretches Ru–O"}, {"frequency_cm-1": 920, "symmetry": "A", "allowed_in": "Raman and infrared", "gruneisen_parameter": -0.01, "slope_cm-1_per_GPa": -1.1, "kinetic_energy_and_motion": "O 87%; stretches Ru–O"}, {"frequency_cm-1": 956, "symmetry": "A", "allowed_in": "Raman and infrared", "gruneisen_parameter": -0.05, "slope_cm-1_per_GPa": -3.5, "kinetic_energy_and_motion": "O 89%; stretches Ru–O"}, {"frequency_cm-1": 970, "symmetry": "A", "allowed_in": "Raman and infrared", "gruneisen_parameter": -0.02, "slope_cm-1_per_GPa": -1.8, "kinetic_energy_and_motion": "O 82%, Ru 18%; stretches Ru–O antisymmetrically"}], "bulk_modulus_GPa": 12, "percent_change_of_axes_for_1_percent_of_volume": {"a": 0.3, "b": 0.19, "c": 1.01}}, "ground_state": {"method": "r²SCAN+rVV10", "program": "dft", "energy_above_hull_meV_per_atom": 245, "magnetic_order": "ferromagnetic", "kind_of_order_is_decided_in_this_method": false}, "notes_on_the_results": {"notes": ["The cell's angles change too, so the axes' changes needn't add up to the volume's. Here their sum is far from it, so a soft shear may set the bulk modulus and the slopes, which are then less sure.", "In its harmonic spectrum, by frozen waves, a mode at Γ or on the zone's boundary is too soft, beside the calculation's noise, to be sure of its frequency or that it's real.", "The remaining notes are on the crystal's structure and ground state.", "The crystal's relaxation moved far from the starting structure.", "The crystal's strongest bonds, judged by their lengths, formed layers before its relaxation, and now form a three-dimensional network.", "Started from a learned potential's guess instead, DFT relaxes the crystal into another form, with space group P1 and 13.56 Å³ per atom, which is 43 meV per atom lower.", "Another structure of this formula, one from the Materials Project in space group C2/m, lies 84 meV per atom below the crystal.", "The ground state leaves out spin–orbit coupling, which is strong on Ru, and can change or remove the moments, and with them the order and any gap."]}, "run_times": {"this_property": ["r²SCAN+rVV10 relaxation in a fixed cell, 11 runs (11 atoms, 245 k-points, spin-polarised): from 47 s (4 steps) to 2.2 min (7 steps) on 16 vCPUs (AMD EPYC), summing to 15 min.", "r²SCAN+rVV10 finite-difference Γ-point phonons with their ground state, 4 runs (11 atoms, spin-polarised): from 20 min (245 k-points) to 1.8 h (864 k-points) on 16 vCPUs (Intel Xeon), summing to 5.0 h.", "Together these used 83 vCPU-hours."]}}